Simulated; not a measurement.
{"what": "The least recoil energy that knocks CuBr off a surface, as in sputtering and in the ion step of plasma atomic layer etching", "surface": "bare Cu(111), then modified (added Br: 9 in the cell, or 13.7 per nm²)", "kick": "It's given to the group CuBr, led by its Cu, with ligands that it shared with its neighbours, along the outward normal. All its atoms get the same velocity, whereas a real collision usually hits one. Of a recoil of the Cu alone, only 44% would be the motion of the group as a whole, so its threshold could be quite different.", "series": "Other records change the material, its ending, the modifier, its coverage, the kicked atoms or the angle.", "method": "Born–Oppenheimer molecular dynamics in plane-wave PAW DFT, with r²SCAN in VASP, a cutoff of 400 eV and no dipole correction. It has a shifted 2×2 mesh, Gaussian smearing of 0.2 eV, whose free energy it follows, and the PAW files Br and Cu.", "search": "The kicked atoms are given one common velocity, and the rest start still, at 0 K. Velocity Verlet moves them on VASP's forces, with no thermostat and a time step that keeps each move under about 0.1 Å. As bonds stretch, the electrons are solved again from spin-polarised starts, and a lower state is taken. A trial near the threshold then goes back to about where that state became the lower. The energy that it still gains is added to the outward motion of the kicked atoms and their ligands. A trial ends once the leading atom has turned back, or has come clear, with whatever it carries, by 2.5 Å more than the covalent radii's sum and at least 4 Å, or by 0.8 Å less once it's over the whole slab and pulled by under 0.2 eV/Å. One that does neither in 1.6 ps or 700 steps, or that nears the slab's next image, counts as not leaving. One that is clear counts as leaving if it has energy to spare. That is its kinetic energy along the normal, less the binding that remains and the numerical drift of the total energy, of which a hot molecule, or one with atoms that weren't kicked, is charged only its rise's share. The binding comes from the slab and the fragment calculated apart, each neutral and as it stands. Kicks are tried until one that takes it off and one that doesn't lie within 6%. That assumes that a stronger kick never does less, which can fail where the atom runs into others or can take them with it. Where that seemed likely, a weaker kick was tried too.", "limits": "This is one site and one direction, and counts only the first flight. What leaves is taken to be neutral, and the electrons stay in their lowest state that was found. Their total spin is free to change, which a real flight may be too quick for, and would then cost more. There are no vibrations, which would spread the threshold, and no spin–orbit coupling, which would lower it for a heavy open-shell atom. It isn't the ion energy at which sputtering begins, since an ion passes on only part of its energy, and that has to be turned outwards.", "check_against_measurements": "Three thresholds in r²SCAN were checked against electron-beam damage. A threshold's largest part is the energy to free an atom, which was checked by 24 elements' cohesive energies, without zero-point or spin–orbit terms. In r²SCAN those are a mean of 0.36 eV (6%) off, and the differences between elements 0.51 eV (25%), of which 94% have the right sign. The three thresholds meet the marks that were set beforehand, but those differences miss theirs, of 20%, so a comparison between elemental solids is rough. Cu's own cohesive energy is 3.86 eV, 10.7% over the measured one (Kittel, 2005). Its bonds to other elements weren't checked.", "slab": "Cu₆₀Br₉, over 66 Å². The slab was cut from the bulk crystal, with 5 atomic layers. The lowest 2 are held at the bulk's places. The modified layer is the lowest, in r²SCAN+rVV10 in our DFT code, of those that learned potentials proposed after 9,003 trial structures. A plasma leaves a layer that is less ordered, and often thicker. Its lattice is r²SCAN+rVV10's, from our DFT code. Its free atoms were relaxed in r²SCAN in VASP, to a largest force of 0.04 eV/Å.", "threshold_in_r²SCAN": {"no_threshold": "A kick of 5.543 eV lifted a chain or cluster that spans the cell. Every cell is kicked alike, so a lone recoil wouldn't do that, and this cell is too small to give its threshold."}, "the_kicked_atoms": {"about": "In r²SCAN, before the kick. Bonds are judged by distance, up to 1.25 times the covalent radii's sum, but none is counted between a compound's cations, and only one for an H on a non-metal. Bader's charges scatter by about 0.1 e between like atoms.", "kicked_mass_Da": 143.4, "depth_of_the_Cu_under_the_highest_atom_Å": 1.39, "bonds_to_the_rest_Å": {"Cu–Br": [2.35, 2.54, 2.61], "Br–Cu": [2.33]}, "bonds_within_the_group_Å": {"Cu–Br": [2.33]}, "Bader_charges_e": {"the_kicked_Cu": 0.61, "the_whole_group": 0.17, "mean_of_the_atoms_that_hold_it": {"Br": -0.44, "Cu": 0.6}}}, "frozen_removal_energy": {"about": "The energy to take the kicked atoms far away with every atom frozen, theirs and the slab's, as single points on the r²SCAN structure. The slab and the free atoms are each neutral, and each the lowest that a few starting spins led to. The other methods start from r²SCAN's electronic states, and only rVV10 has long-range dispersion. Nothing relaxes, so it's more than a desorption energy.", "eV": {"r²SCAN": 3.75, "r²SCAN+rVV10": 4.14, "PBEsol": 3.9, "RPBE": 2.47}, "the_methods": "agree that it costs energy", "spread_eV": 1.67, "spread_%_of_r²SCAN's": 44.6, "moments_in_r²SCAN_μB": {"free CuBr": 0, "the slab that is left": 0.86}, "note": "The slab that is left has 0.0 μB in PBEsol and 0.1 μB in RPBE."}, "trials_in_r²SCAN": [{"kick_eV": 5.543, "outcome": "the Cu lifted a chain or cluster that spans the cell", "after_fs": 322, "steps_calculated": 75, "drift_of_the_total_energy_%_of_the_kick": 0.3}], "tests_of_the_method": {"The frozen removal energy in r²SCAN on a shifted 4×4 mesh": {"eV": 3.78, "difference_eV": 0.04, "difference_%": 1.0}}, "structure": {"about": "In Å, with atoms counted from 0.", "cell": [[8.721, 0.0, 0.0], [-4.36, 7.553, 0.0], [0.0, 0.0, 27.3]], "symbols": ["Cu", "Cu", "Cu", "Cu", "Cu", "Cu", "Cu", "Cu", "Cu", "Cu", "Cu", "Cu", "Cu", "Cu", "Cu", "Cu", "Cu", "Cu", "Cu", "Cu", "Cu", "Cu", "Cu", "Cu", "Cu", "Cu", "Cu", "Cu", "Cu", "Cu", "Cu", "Cu", "Cu", "Cu", "Cu", "Cu", "Cu", "Cu", "Cu", "Cu", "Cu", "Cu", "Cu", "Cu", "Cu", "Cu", "Cu", "Cu", "Cu", "Cu", "Cu", "Cu", "Cu", "Cu", "Cu", "Cu", "Cu", "Cu", "Cu", "Cu", "Br", "Br", "Br", "Br", "Br", "Br", "Br", "Br", "Br"], "positions": [[-1.454, 2.518, 2.0], [-1.454, 5.035, 2.0], [-3.634, 6.294, 2.0], [0.727, 1.259, 2.0], [0.727, 3.776, 2.0], [2.907, 0.0, 2.0], [2.907, 2.518, 2.0], [2.907, 5.035, 2.0], [0.727, 6.294, 2.0], [5.087, 1.259, 2.0], [5.087, 3.776, 2.0], [7.267, 0.0, 2.0], [-0.727, 1.259, 4.056], [-0.727, 3.776, 4.056], [-2.907, 5.035, 4.056], [1.454, 0.0, 4.056], [1.454, 2.518, 4.056], [-0.727, 6.294, 4.056], [3.634, 1.259, 4.056], [3.634, 3.776, 4.056], [1.454, 5.035, 4.056], [5.814, 0.0, 4.056], [5.814, 2.518, 4.056], [3.634, 6.294, 4.056], [-0.001, -0.002, 6.122], [-0.002, 2.515, 6.132], [-2.182, 3.772, 6.134], [-2.186, 6.294, 6.14], [2.177, 1.254, 6.116], [-0.001, 5.035, 6.126], [4.362, -0.003, 6.133], [4.364, 2.516, 6.128], [2.184, 3.771, 6.133], [2.177, 6.293, 6.139], [6.536, 1.253, 6.12], [4.358, 5.034, 6.113], [-3.641, 6.289, 8.203], [0.72, 1.256, 8.207], [-1.466, 2.506, 8.171], [-1.471, 5.028, 8.175], [2.907, -0.002, 8.197], [0.736, 3.756, 8.159], [0.727, 6.296, 8.182], [5.081, 1.243, 8.218], [2.902, 2.512, 8.186], [2.912, 5.029, 8.195], [7.268, -0.005, 8.196], [5.083, 3.777, 8.213], [-2.896, 5.022, 10.246], [1.431, 0.066, 10.227], [-0.748, 1.267, 10.231], [-1.678, 0.706, 14.044], [-3.787, 5.866, 15.233], [1.402, 2.574, 10.235], [-3.685, 3.394, 15.271], [5.769, -0.044, 10.242], [3.617, 1.259, 10.229], [3.663, 3.797, 10.231], [3.639, 6.286, 10.245], [5.813, 2.503, 10.238], [-1.46, 2.533, 12.187], [1.72, -1.189, 12.198], [-1.741, 4.705, 15.432], [-3.757, 1.085, 15.064], [2.868, 2.613, 12.187], [2.269, 6.493, 12.268], [-4.0, 8.182, 15.181], [0.018, 4.923, 10.263], [-5.738, 4.537, 15.419]], "held_atoms": [0, 1, 2, 3, 4, 5, 6, 7, 8, 9, 10, 11, 12, 13, 14, 15, 16, 17, 18, 19, 20, 21, 22, 23], "kicked_atoms": [51, 66], "direction_of_the_kick": [0, 0, 1], "moves_of_over_0.2_Å_by_the_end_of_the_trial_at_5.543_eV": {"Cu 51": [-0.18, -0.42, 5.2], "Cu 52": [-0.17, -0.28, 2.75], "Cu 54": [0.07, 0.18, 1.24], "Br 62": [-0.53, 0.98, 1.08], "Br 63": [1.57, 0.81, 2.0], "Br 66": [-1.22, -2.28, 4.97], "Br 68": [0.38, 0.29, 0.37]}}, "run_times": ["r²SCAN relaxation in VASP, 2 runs (69 atoms): 2,027 to 3,870 s each on 32 vCPUs (AMD EPYC).", "single point in VASP (r²SCAN), 4 runs (67 to 69 atoms): 1,128 to 3,614 s each on 32 vCPUs (AMD EPYC, Intel Xeon).", "single points of a free atom or molecule in VASP, in several spin states (r²SCAN) (2 atoms): 191 s on 16 vCPUs (AMD EPYC).", "a leg of a r²SCAN trajectory in VASP, 4 runs (69 atoms): 1,383 to 4,585 s each on 32 vCPUs (AMD EPYC, Intel Xeon).", "single points in VASP (r²SCAN, r²SCAN+rVV10, PBEsol, RPBE), 2 runs (67 to 69 atoms): 979 to 1,264 s each on 32 vCPUs (AMD EPYC).", "single points of a free atom or molecule in VASP, in several spin states (r²SCAN, r²SCAN+rVV10, PBEsol, RPBE) (2 atoms): 126 s on 16 vCPUs (Intel Xeon).", "r²SCAN single point in VASP, with Bader's charges by critic2 (69 atoms): 1,331 s on 32 vCPUs (Intel Xeon)."]}